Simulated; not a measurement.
{"formula": "SrGe7N10", "space_group": "Pc", "property": "effective masses", "method": {"name": "r²SCAN without spin–orbit coupling or phonons, as the bare bands' conductivity masses, averaged over each edge's carriers at 300 K", "program": "The DFT code and BoltzTraP2 26.3.1", "known_error": "We have no test on bands as narrow as its holes', whose masses depend strongly on the functional, and whose real carriers often hop as small polarons, while in our tests the electrons' masses of 12 semiconductors were 8% off HSE06's."}, "notes": ["A carrier's mass is the harmonic mean over directions.", "The distance to the next band is the least at one k-point, among the states within 0.1 eV of the edge.", "Coordinates of k are in the reciprocal axes of the conventional cell.", "The remaining notes are on the crystal's structure and ground state.", "The gap in r²SCAN is typically 20 to 30% too narrow, by our tests."], "values": {"electron_mass_mₑ": 0.29, "electron_masses_by_direction_mₑ": {"at 3° from [101]": 0.27, "at 17° from [10−1]": 0.29, "along b": 0.32}, "electron_density_of_states_mass_mₑ": 0.28, "effective_density_of_conduction_states_at_300_K_per_cm3": 3.8e+18, "conduction_bottom_at": "Γ", "distance_to_the_next_conduction_band_eV": 1.31, "hole_mass_mₑ": 6.3, "hole_masses_by_direction_mₑ": {"at 5° from the normal to the bc plane": 4.1, "along b": 5.8, "at 5° from c": 18}, "hole_density_of_states_mass_mₑ": 6.8, "effective_density_of_valence_states_at_300_K_per_cm3": 4.4e+20, "valence_top_at": "zone-boundary point k = (0.5, 0.5, 0)", "distance_to_the_next_valence_band_eV": 0.0}, "structure": {"cell": {"a": 7.207, "b": 7.114, "c": 10.16, "beta": 105.74}, "sites": [["Sr", "2a", -0.0073, 0.0272, -0.0067], ["Ge", "2a", 0.0631, 0.3737, 0.3221], ["Ge", "2a", 0.2481, 0.3642, 0.641], ["Ge", "2a", 0.3714, 0.0293, 0.3081], ["Ge", "2a", 0.428, 0.3696, 0.9458], ["Ge", "2a", 0.5663, 0.0281, 0.6181], ["Ge", "2a", 0.6172, 0.3782, 0.2503], ["Ge", "2a", 0.8031, 0.3935, 0.5598], ["N", "2a", 0.0265, 0.3742, 0.5], ["N", "2a", 0.1455, 0.1422, 0.2944], ["N", "2a", 0.2057, 0.4131, 0.8093], ["N", "2a", 0.3424, 0.1262, 0.6546], ["N", "2a", 0.4147, 0.4602, 0.1108], ["N", "2a", 0.4614, 0.1162, 0.9627], ["N", "2a", 0.5993, 0.1253, 0.2735], ["N", "2a", 0.6286, 0.5, 0.9096], ["N", "2a", 0.7745, 0.1562, 0.6116], ["N", "2a", 0.8336, 0.4165, 0.1908]], "relaxed_in": "r²SCAN", "starting_structure": "a calculated one from the Materials Project"}, "ground_state": {"method": "r²SCAN", "program": "dft", "energy_above_hull_meV_per_atom": 35, "magnetic_order": "none"}, "run_times": {"this_property": ["r²SCAN single point with band energies, 6 runs (36 atoms, 24 k-points): from 23 s (bands at 33 k-points) to 3.6 min (bands at 320 k-points) on 16 vCPUs (AMD EPYC), summing to 12 min.", "r²SCAN single point with band energies (36 atoms, 24 k-points, bands at 1 k-point): 33 s on 4 vCPUs (AMD EPYC).", "BoltzTraP2, band interpolation and Boltzmann transport (36 atoms, 7 bands, 547 irreducible k-points): 11 s on 4 vCPUs (AMD EPYC).", "Together these used 3.2 vCPU-hours."]}}